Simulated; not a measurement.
{"series": "the reactions of one O vacancy (at O214, a vacancy of O) in a stack of Al₂O₃ on As-terminated In₀.₅Ga₀.₅As(001), by the reagent", "what_changes": "the reagent", "about": "These values are gathered from the members' own records, and the series may have further members that aren't given here. A pair of members is compared in the methods that have both. The methods disagree on it if two put it in opposite orders, each by more than any stated margin, and it's otherwise too close to tell if one is within that margin. Signs are counted likewise. A percentage is null where the mean size is within the margin. Agreement between methods doesn't show that they're right.", "quantities": [{"quantity": "the barrier from the start, in eV", "methods_and_checks": [{"for": ["H that leaves", "a proton that strips its H"], "about": "Plane-wave PAW DFT, with waves that fade out about a cutoff of 510 eV and end at 561, the one k-point (¼, ¼, ¼) and 0.01 eV of Gaussian smearing. A learned potential proposed each route, and r²SCAN and HSE06 each relaxed its ends and its elastic band, unless a member's note says otherwise. The other hybrids are single points on HSE06's path, and the other functionals on r²SCAN's. Each member has its own lowest route, so the partner atoms can differ, as well as what the series changes. A route has a start and an end. Each is this route's own local minimum, with the reactants or the products side by side, and their lowest form can lie well under it. Against 10 measured activation energies of H₂'s reaction with dangling bonds and of the H's loss, with zero-point terms, HSE06 was 0.35 eV off on average (16% of their size). That missed our marks, but beat predicting no change between like cases. The others' mean misses were: HISS 0.36 eV (17%), r²SCAN 0.39 eV (18%). At the Si and Ge of a channel, its barriers counted from H₂ in the gas were on average 0.33 eV too low (21%), and its energies to free an H atom 0.48 eV too high (18%). Some of the measured barriers count from H₂ dissolved in the oxide, which could move that first error by 0.1 eV (6%) either way. Those are all in Si, SiGe, SiC or SiO₂, and no other material's, passivant's or step's energy was checked. On Al₂O₃ on As-terminated In₀.₅Ga₀.₅As(001): Its faces' As was allowed to bond to the film's metal but not to O, which sets a large dipole. Seven As atoms there are threefold. In HSE06 the film's bands, and probably its defects' levels with them, lie 1.7 eV lower against the channel than on a cation-terminated (001) face, and the barrier for electrons is 1.1 eV in place of 2.8. Measured barriers are nearer the latter."}, {"for": ["H₂"], "about": "Plane-wave PAW DFT, with waves that fade out about a cutoff of 510 eV and end at 561, the one k-point (¼, ¼, ¼) and 0.01 eV of Gaussian smearing. A learned potential proposed each route, and r²SCAN and HSE06 each relaxed its ends and its elastic band, unless a member's note says otherwise. The other hybrids are single points on HSE06's path, and the other functionals on r²SCAN's. Each member has its own lowest route, so the partner atoms can differ, as well as what the series changes. A route has a start and an end. Each is this route's own local minimum, with the reactants or the products side by side, and their lowest form can lie well under it. A site alone was relaxed once from the clean stack's structure, with no search for lower forms. Against 10 measured activation energies of H₂'s reaction with dangling bonds and of the H's loss, with zero-point terms, HSE06 was 0.35 eV off on average (16% of their size). That missed our marks, but beat predicting no change between like cases. The others' mean misses were: HISS 0.36 eV (17%), r²SCAN 0.39 eV (18%). At the Si and Ge of a channel, its barriers counted from H₂ in the gas were on average 0.33 eV too low (21%), and its energies to free an H atom 0.48 eV too high (18%). Some of the measured barriers count from H₂ dissolved in the oxide, which could move that first error by 0.1 eV (6%) either way. Those are all in Si, SiGe, SiC or SiO₂, and no other material's, passivant's or step's energy was checked. On Al₂O₃ on As-terminated In₀.₅Ga₀.₅As(001): Its faces' As was allowed to bond to the film's metal but not to O, which sets a large dipole. Seven As atoms there are threefold. In HSE06 the film's bands, and probably its defects' levels with them, lie 1.7 eV lower against the channel than on a cation-terminated (001) face, and the barrier for electrons is 1.1 eV in place of 2.8. Measured barriers are nearer the latter."}], "members": [{"member": "H that leaves", "note": "The step is H in the O vacancy → the vacancy + H on a nearby anion, in a cell of charge +1. In HSE06 and r²SCAN the program warned that an end may lie above its minimum, which would make the barrier from it too low. In HSE06 an atom over 5 Å away moves by over 0.4 Å between the ends, so the energies may include a change in the stack itself. In HSE06 the path passes a well of at least 0.25 eV, so it is more than one step, and only one of its tops was climbed. In HSE06 the path dips at least 0.20 eV under its end on that side of the top, so the barrier from that dip is higher. In r²SCAN the path passes a well of at least 0.45 eV, so it is more than one step, and only one of its tops was climbed. In r²SCAN the path dips at least 0.40 eV under its end on that side of the top, so the barrier from that dip is higher. The two paths differ in whether O137–Al138 and O139–Al190 change, so some of the functionals' spread may come from that.", "HSE06": 1.28, "HISS": 1.49, "r²SCAN": 1.24}, {"member": "H₂", "note": "The step is the O vacancy + H₂ → 2 H on its cations. In HSE06 the program warned that an end may lie above its minimum, which would make the barrier from it too low. In HSE06 the path dips at least 0.06 eV under its start on that side of the top, so the barrier from that dip is higher. The two paths differ in whether O110–Al122 changes, so some of the functionals' spread may come from that.", "HSE06": 0.14, "HISS": 0.18, "r²SCAN": 0.11, "r²SCAN+rVV10": 0.14, "RPBE": 0.16}, {"member": "a proton that strips its H", "note": "The step is H in the O vacancy + H on a nearby anion → the vacancy + H₂, in a cell of charge +2. In HSE06 and r²SCAN the end's H₂ is stretched, so it is bound to the site and not free. In r²SCAN another route's start, with the reactants placed otherwise, lies 0.49 eV under this one's, so the barrier from there is that much higher.", "HSE06": 0.56, "HISS": 0.55, "r²SCAN": 0.54}], "agreement": {"margin": 0.05, "all methods": {"on_each_member's_sign": {"agree": 3, "disagree": 0}, "on_each_pair's_order": {"agree": 3, "disagree": 0}}, "HISS against HSE06": {"on_each_member's_sign": {"agree": 3, "disagree": 0}, "on_each_pair's_order": {"agree": 3, "disagree": 0}, "mean_difference": 0.08, "mean_absolute_difference_as_percent_of_the_mean_size": 13.1, "mean_absolute_difference_in_changes_between_members_as_percent_of_their_mean_size": 19.3}, "r²SCAN against HSE06": {"on_each_member's_sign": {"agree": 3, "disagree": 0}, "on_each_pair's_order": {"agree": 3, "disagree": 0}, "mean_difference": -0.03, "mean_absolute_difference_as_percent_of_the_mean_size": 4.5, "mean_absolute_difference_in_changes_between_members_as_percent_of_their_mean_size": 1.8}}}, {"quantity": "the reverse barrier, in eV", "methods_and_checks": [{"for": ["H that leaves", "a proton that strips its H"], "about": "Plane-wave PAW DFT, with waves that fade out about a cutoff of 510 eV and end at 561, the one k-point (¼, ¼, ¼) and 0.01 eV of Gaussian smearing. A learned potential proposed each route, and r²SCAN and HSE06 each relaxed its ends and its elastic band, unless a member's note says otherwise. The other hybrids are single points on HSE06's path, and the other functionals on r²SCAN's. Each member has its own lowest route, so the partner atoms can differ, as well as what the series changes. A route has a start and an end. Each is this route's own local minimum, with the reactants or the products side by side, and their lowest form can lie well under it. Against 10 measured activation energies of H₂'s reaction with dangling bonds and of the H's loss, with zero-point terms, HSE06 was 0.35 eV off on average (16% of their size). That missed our marks, but beat predicting no change between like cases. The others' mean misses were: HISS 0.36 eV (17%), r²SCAN 0.39 eV (18%). At the Si and Ge of a channel, its barriers counted from H₂ in the gas were on average 0.33 eV too low (21%), and its energies to free an H atom 0.48 eV too high (18%). Some of the measured barriers count from H₂ dissolved in the oxide, which could move that first error by 0.1 eV (6%) either way. Those are all in Si, SiGe, SiC or SiO₂, and no other material's, passivant's or step's energy was checked. On Al₂O₃ on As-terminated In₀.₅Ga₀.₅As(001): Its faces' As was allowed to bond to the film's metal but not to O, which sets a large dipole. Seven As atoms there are threefold. In HSE06 the film's bands, and probably its defects' levels with them, lie 1.7 eV lower against the channel than on a cation-terminated (001) face, and the barrier for electrons is 1.1 eV in place of 2.8. Measured barriers are nearer the latter."}, {"for": ["H₂"], "about": "Plane-wave PAW DFT, with waves that fade out about a cutoff of 510 eV and end at 561, the one k-point (¼, ¼, ¼) and 0.01 eV of Gaussian smearing. A learned potential proposed each route, and r²SCAN and HSE06 each relaxed its ends and its elastic band, unless a member's note says otherwise. The other hybrids are single points on HSE06's path, and the other functionals on r²SCAN's. Each member has its own lowest route, so the partner atoms can differ, as well as what the series changes. A route has a start and an end. Each is this route's own local minimum, with the reactants or the products side by side, and their lowest form can lie well under it. A site alone was relaxed once from the clean stack's structure, with no search for lower forms. Against 10 measured activation energies of H₂'s reaction with dangling bonds and of the H's loss, with zero-point terms, HSE06 was 0.35 eV off on average (16% of their size). That missed our marks, but beat predicting no change between like cases. The others' mean misses were: HISS 0.36 eV (17%), r²SCAN 0.39 eV (18%). At the Si and Ge of a channel, its barriers counted from H₂ in the gas were on average 0.33 eV too low (21%), and its energies to free an H atom 0.48 eV too high (18%). Some of the measured barriers count from H₂ dissolved in the oxide, which could move that first error by 0.1 eV (6%) either way. Those are all in Si, SiGe, SiC or SiO₂, and no other material's, passivant's or step's energy was checked. On Al₂O₃ on As-terminated In₀.₅Ga₀.₅As(001): Its faces' As was allowed to bond to the film's metal but not to O, which sets a large dipole. Seven As atoms there are threefold. In HSE06 the film's bands, and probably its defects' levels with them, lie 1.7 eV lower against the channel than on a cation-terminated (001) face, and the barrier for electrons is 1.1 eV in place of 2.8. Measured barriers are nearer the latter."}], "members": [{"member": "H that leaves", "note": "The step is H in the O vacancy → the vacancy + H on a nearby anion, in a cell of charge +1. In HSE06 and r²SCAN the program warned that an end may lie above its minimum, which would make the barrier from it too low. In HSE06 an atom over 5 Å away moves by over 0.4 Å between the ends, so the energies may include a change in the stack itself. In HSE06 the path passes a well of at least 0.25 eV, so it is more than one step, and only one of its tops was climbed. In HSE06 the path dips at least 0.20 eV under its end on that side of the top, so the barrier from that dip is higher. In r²SCAN the path passes a well of at least 0.45 eV, so it is more than one step, and only one of its tops was climbed. In r²SCAN the path dips at least 0.40 eV under its end on that side of the top, so the barrier from that dip is higher. The two paths differ in whether O137–Al138 and O139–Al190 change, so some of the functionals' spread may come from that.", "HSE06": 0.64, "HISS": 0.72, "r²SCAN": 0.46}, {"member": "H₂", "note": "The step is the O vacancy + H₂ → 2 H on its cations. In HSE06 the program warned that an end may lie above its minimum, which would make the barrier from it too low. In HSE06 the path dips at least 0.06 eV under its start on that side of the top, so the barrier from that dip is higher. The two paths differ in whether O110–Al122 changes, so some of the functionals' spread may come from that.", "HSE06": 1.78, "HISS": 1.93, "r²SCAN": 1.87, "r²SCAN+rVV10": 1.87, "RPBE": 1.74}, {"member": "a proton that strips its H", "note": "The step is H in the O vacancy + H on a nearby anion → the vacancy + H₂, in a cell of charge +2. In HSE06 and r²SCAN the end's H₂ is stretched, so it is bound to the site and not free. In r²SCAN another route's start, with the reactants placed otherwise, lies 0.49 eV under this one's, so the barrier from there is that much higher.", "HSE06": 0.34, "HISS": 0.38, "r²SCAN": 0.32}], "agreement": {"margin": 0.05, "all methods": {"on_each_member's_sign": {"agree": 3, "disagree": 0}, "on_each_pair's_order": {"agree": 3, "disagree": 0}}, "HISS against HSE06": {"on_each_member's_sign": {"agree": 3, "disagree": 0}, "on_each_pair's_order": {"agree": 3, "disagree": 0}, "mean_difference": 0.09, "mean_absolute_difference_as_percent_of_the_mean_size": 9.8, "mean_absolute_difference_in_changes_between_members_as_percent_of_their_mean_size": 7.6}, "r²SCAN against HSE06": {"on_each_member's_sign": {"agree": 3, "disagree": 0}, "on_each_pair's_order": {"agree": 3, "disagree": 0}, "mean_difference": -0.0367, "mean_absolute_difference_as_percent_of_the_mean_size": 10.5, "mean_absolute_difference_in_changes_between_members_as_percent_of_their_mean_size": 18.8}}}, {"quantity": "the reaction energy, in eV", "methods_and_checks": [{"for": ["H that leaves", "a proton that strips its H"], "about": "Plane-wave PAW DFT, with waves that fade out about a cutoff of 510 eV and end at 561, the one k-point (¼, ¼, ¼) and 0.01 eV of Gaussian smearing. A learned potential proposed each route, and r²SCAN and HSE06 each relaxed its ends and its elastic band, unless a member's note says otherwise. The other hybrids are single points on HSE06's path, and the other functionals on r²SCAN's. Each member has its own lowest route, so the partner atoms can differ, as well as what the series changes. A route has a start and an end. Each is this route's own local minimum, with the reactants or the products side by side, and their lowest form can lie well under it. Against 10 measured activation energies of H₂'s reaction with dangling bonds and of the H's loss, with zero-point terms, HSE06 was 0.35 eV off on average (16% of their size). That missed our marks, but beat predicting no change between like cases. The others' mean misses were: HISS 0.36 eV (17%), r²SCAN 0.39 eV (18%). At the Si and Ge of a channel, its barriers counted from H₂ in the gas were on average 0.33 eV too low (21%), and its energies to free an H atom 0.48 eV too high (18%). Some of the measured barriers count from H₂ dissolved in the oxide, which could move that first error by 0.1 eV (6%) either way. Those are all in Si, SiGe, SiC or SiO₂, and no other material's, passivant's or step's energy was checked. On Al₂O₃ on As-terminated In₀.₅Ga₀.₅As(001): Its faces' As was allowed to bond to the film's metal but not to O, which sets a large dipole. Seven As atoms there are threefold. In HSE06 the film's bands, and probably its defects' levels with them, lie 1.7 eV lower against the channel than on a cation-terminated (001) face, and the barrier for electrons is 1.1 eV in place of 2.8. Measured barriers are nearer the latter."}, {"for": ["H₂"], "about": "Plane-wave PAW DFT, with waves that fade out about a cutoff of 510 eV and end at 561, the one k-point (¼, ¼, ¼) and 0.01 eV of Gaussian smearing. A learned potential proposed each route, and r²SCAN and HSE06 each relaxed its ends and its elastic band, unless a member's note says otherwise. The other hybrids are single points on HSE06's path, and the other functionals on r²SCAN's. Each member has its own lowest route, so the partner atoms can differ, as well as what the series changes. A route has a start and an end. Each is this route's own local minimum, with the reactants or the products side by side, and their lowest form can lie well under it. A site alone was relaxed once from the clean stack's structure, with no search for lower forms. Against 10 measured activation energies of H₂'s reaction with dangling bonds and of the H's loss, with zero-point terms, HSE06 was 0.35 eV off on average (16% of their size). That missed our marks, but beat predicting no change between like cases. The others' mean misses were: HISS 0.36 eV (17%), r²SCAN 0.39 eV (18%). At the Si and Ge of a channel, its barriers counted from H₂ in the gas were on average 0.33 eV too low (21%), and its energies to free an H atom 0.48 eV too high (18%). Some of the measured barriers count from H₂ dissolved in the oxide, which could move that first error by 0.1 eV (6%) either way. Those are all in Si, SiGe, SiC or SiO₂, and no other material's, passivant's or step's energy was checked. On Al₂O₃ on As-terminated In₀.₅Ga₀.₅As(001): Its faces' As was allowed to bond to the film's metal but not to O, which sets a large dipole. Seven As atoms there are threefold. In HSE06 the film's bands, and probably its defects' levels with them, lie 1.7 eV lower against the channel than on a cation-terminated (001) face, and the barrier for electrons is 1.1 eV in place of 2.8. Measured barriers are nearer the latter."}], "members": [{"member": "H that leaves", "note": "The step is H in the O vacancy → the vacancy + H on a nearby anion, in a cell of charge +1. In HSE06 and r²SCAN the program warned that an end may lie above its minimum, which would make the barrier from it too low. In HSE06 an atom over 5 Å away moves by over 0.4 Å between the ends, so the energies may include a change in the stack itself. In HSE06 the path passes a well of at least 0.25 eV, so it is more than one step, and only one of its tops was climbed. In HSE06 the path dips at least 0.20 eV under its end on that side of the top, so the barrier from that dip is higher. In r²SCAN the path passes a well of at least 0.45 eV, so it is more than one step, and only one of its tops was climbed. In r²SCAN the path dips at least 0.40 eV under its end on that side of the top, so the barrier from that dip is higher. The two paths differ in whether O137–Al138 and O139–Al190 change, so some of the functionals' spread may come from that.", "HSE06": 0.64, "HISS": 0.78, "r²SCAN": 0.78}, {"member": "H₂", "note": "The step is the O vacancy + H₂ → 2 H on its cations. In HSE06 the program warned that an end may lie above its minimum, which would make the barrier from it too low. In HSE06 the path dips at least 0.06 eV under its start on that side of the top, so the barrier from that dip is higher. The two paths differ in whether O110–Al122 changes, so some of the functionals' spread may come from that.", "HSE06": -1.64, "HISS": -1.75, "r²SCAN": -1.76, "r²SCAN+rVV10": -1.74, "RPBE": -1.58}, {"member": "a proton that strips its H", "note": "The step is H in the O vacancy + H on a nearby anion → the vacancy + H₂, in a cell of charge +2. In HSE06 and r²SCAN the end's H₂ is stretched, so it is bound to the site and not free. In r²SCAN another route's start, with the reactants placed otherwise, lies 0.49 eV under this one's, so the barrier from there is that much higher.", "HSE06": 0.23, "HISS": 0.16, "r²SCAN": 0.22}], "agreement": {"margin": 0.05, "all methods": {"on_each_member's_sign": {"agree": 3, "disagree": 0}, "on_each_pair's_order": {"agree": 3, "disagree": 0}}, "HISS against HSE06": {"on_each_member's_sign": {"agree": 3, "disagree": 0}, "on_each_pair's_order": {"agree": 3, "disagree": 0}, "mean_difference": -0.0133, "mean_absolute_difference_as_percent_of_the_mean_size": 12.7, "mean_absolute_difference_in_changes_between_members_as_percent_of_their_mean_size": 11.0}, "r²SCAN against HSE06": {"on_each_member's_sign": {"agree": 3, "disagree": 0}, "on_each_pair's_order": {"agree": 3, "disagree": 0}, "mean_difference": 0.00333, "mean_absolute_difference_as_percent_of_the_mean_size": 10.8, "mean_absolute_difference_in_changes_between_members_as_percent_of_their_mean_size": 11.4}}}]}